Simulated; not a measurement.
{"formula": "La6Bi3SbAs2", "space_group": "C2/m", "property": "band gap", "method": {"name": "HSE06, without phonons or spin–orbit coupling, but for the values that name the coupling", "program": "dft", "known_error": "In our tests HSE06 closed several narrow gaps, of up to 0.3 eV, and an optical one of 0.75 eV. A zero can also be false where the real crystal has a lower symmetry."}, "values": {"band_gap_eV": 0.0, "band_gap_with_spin_orbit_eV": 0.0}, "structure": {"cell": {"a": 19.919, "b": 4.556, "c": 9.159, "beta": 103.54}, "sites": [["La", "4i", 0.1673, 0, 0.5967], ["La", "4i", 0.1712, 0, 0.0731], ["La", "4i", 0.4942, 0, 0.2491], ["Bi", "2a", 0, 0, 0], ["Bi", "4i", 0.3352, 0, 0.6679], ["Sb", "2c", 0, 0, 0.5], ["As", "4i", 0.3319, 0, 0.1646]], "relaxed_in": "r²SCAN+rVV10", "starting_structure": "a calculated one from the Alexandria database"}, "ground_state": {"method": "r²SCAN+rVV10", "program": "dft", "energy_above_hull_meV_per_atom": 23, "band_gap_eV": 0.0, "band_gap_with_spin_orbit_eV": 0.0, "magnetic_order": "none"}, "notes_on_the_results": {"notes": ["The valence and conduction bands overlap, by at least 0.37 eV.", "When HSE06 is made self-consistent with spin–orbit coupling, any gap is still under 0.05 eV.", "The remaining notes are on the crystal's structure and ground state.", "Spin–orbit coupling takes the ground state's density of states at the Fermi level from 0.08 to 0.14 per eV per atom."]}, "run_times": {"this_property": ["HSE06 single point with band energies (12 atoms, 36 k-points, bands at 3 k-points): 52 s on 16 vCPUs (Intel Xeon).", "HSE06+SOC single point with band energies (12 atoms, 36 k-points, bands at 2 k-points): 3.5 min on 32 vCPUs (Intel Xeon).", "Together these used 2.1 vCPU-hours."]}}